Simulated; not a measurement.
{"material": "amorphous SiO₂/largely crystalline HfO₂ with an oxide layer of 50% Mo and 50% Ta", "family": "dipole layers between amorphous silica and largely crystalline hafnia", "design": {"dopant": "Mo", "codopant": "Ta", "share": 50}, "added_cations_1e14_per_cm2": {"Mo": 3.63, "Ta": 3.63}, "method": "Learned potentials made this structure. NEP89 quenched the two films, and PET-MAD relaxed them, and then, with every mass set to 25 u, melted the middle of the stack at 5000 K, held it at 3200 K for 4.5 ps, cooled it to 1400 K in 9 ps and then to 100 K, and relaxed it. r²SCAN at 500 eV (PAW, Γ point, dipole correction) then relaxed it for up to 12 steps, towards 0.12 eV/Å. Atoms tagged 0 stayed where the potentials put them, and those tagged 2 moved as one body. The undoped stacks' and crystalline oxides' values were calculated beforehand in the DFT code, with the same PAW files. A threshold shift is the vacuum step of a blank, which is the same stack with a layer of HfO₂, less this stack's.", "check_against_measurements": "This method missed its check: for six elements, differences between mean shifts were 0.32 V off, where 0.25 was allowed and predicting no change gives 0.44. That supports a large change's direction, and not its size. The other quantities are unchecked. No measured shift was compared for Mo.", "limits": "There is no silicon channel, gate metal or fixed charge, and the layer was put at the interface by hand. The potentials have no explicit long-range electrostatics. PET-MAD's energies favour large dipoles more than r²SCAN's do, so it probably exaggerates differences between layers. The slab's free faces can set its gap. The melt's height is fixed by an assumed volume for each oxide, which the added thickness mostly repeats.", "note": "This is one small glass. Its step scatters from glass to glass by 0.6 to 1.2 V, depending on the layer, so only the mean of many is a prediction. A state's shares are as the DFT code divides it among the atoms, and another division would give other shares.", "zero_of_the_shifts": "The blank only adds HfO₂ to HfO₂, which should shift nothing, yet its vacuum step lies 0.26 ± 0.05 V from that of the stack with no layer, for an unknown cause. So the zero of these shifts is unsure by about that much, and those from the blank were mostly more negative than the measured ones.", "threshold_shift_of_all_cells_V": {"mean": -0.344, "standard_error": 0.074, "cells": 125, "mean_from_the_stack_with_no_layer": -0.078}, "r2SCAN": {"vacuum_step_hafnia_less_silica_eV": 0.678, "slab_gap_eV": 1.511, "highest_filled_state_shares": {"O": 0.96, "Si": 0.0, "Hf": 0.04, "Ta": 0.0, "Mo": 0.0}, "lowest_empty_state_shares": {"O": 0.38, "Si": 0.0, "Hf": 0.02, "Ta": 0.05, "Mo": 0.54}, "threshold_shift_V": -2.322, "largest_force_left_eV_per_angstrom": 0.098, "dopants": {"Mo": {"effective_coordination_number": 4.13, "oxygen_bond_angstrom": 1.801, "share_of_its_oxygens_on_Si": 0.06, "share_of_its_oxygens_on_Hf": 0.41}, "Ta": {"effective_coordination_number": 4.83, "oxygen_bond_angstrom": 1.934, "share_of_its_oxygens_on_Si": 0.3, "share_of_its_oxygens_on_Hf": 0.3}}, "Si_O_Si_bridges": 44, "oxygens_on_one_Si": 7, "O_O_bonds": 0}, "structure_from_the_learned_potentials": {"cell_angstrom": [10.5, 10.5, 30.0], "elements": "O O O O O O Si Si Si O O O Si O Si Si Si Si O O O O O Si O O O Si O O Si O O O Si O O O Si O O Si O O O O O Si Si O Si O O O O O Si O O Si O Si O Si Si Si O O Si O O O O Hf Hf O Hf Hf O O Hf O O O Hf O O O O O O O Hf O Hf O O O O O Hf Hf O O O Hf Hf Hf O Hf O Hf O O O Hf O Hf O O O O O Hf O O O O O Hf O O Hf O Hf O O O Hf O O Hf Hf O O Ta O O O O O Mo Ta O O O O O Ta O O O Mo O O Mo O Mo O O Ta O O O", "tags": "110011000000110100011000011101011011011011000001000010111000010101010111122221121222212121222121212221222112111121121212212111122212111111112212111111111111111111111111111111", "positions_angstrom": [[10.26, 8.928, 12.187], [3.975, 5.121, 10.356], [2.245, 6.961, 5.853], [9.739, 0.756, 5.067], [7.471, 3.313, 16.311], [6.424, 10.318, 10.371], [4.377, 3.445, 6.635], [8.325, 4.834, 6.415], [2.793, 5.748, 6.782], [3.972, 4.904, 6.002], [1.731, 2.239, 8.705], [9.006, 8.667, 5.394], [3.778, 10.136, 13.52], [5.117, 9.432, 12.77], [6.05, 4.673, 8.643], [7.66, 0.446, 11.184], [5.438, 9.182, 6.471], [8.047, 7.608, 6.192], [8.058, 1.578, 6.837], [1.649, 5.258, 11.153], [4.064, 7.728, 10.64], [2.16, 9.079, 7.604], [0.265, 2.458, 6.643], [9.608, 6.411, 8.426], [4.755, 3.789, 8.195], [6.849, 4.002, 9.869], [4.81, 6.802, 13.004], [10.451, 9.995, 10.982], [3.973, 8.956, 5.796], [10.021, 5.662, 12.382], [6.451, 1.424, 6.715], [7.63, 2.056, 11.364], [2.441, 2.868, 16.782], [10.213, 9.863, 7.274], [0.04, 5.047, 11.013], [0.025, 3.45, 10.554], [1.187, 9.284, 5.196], [5.718, 6.228, 9.035], [3.839, 1.517, 11.13], [9.506, 5.06, 7.528], [9.688, 5.903, 9.941], [2.998, 4.429, 11.404], [5.422, 9.258, 8.114], [1.712, 4.614, 7.253], [3.032, 2.526, 6.521], [6.487, 8.022, 6.065], [5.645, 2.652, 6.003], [4.198, 6.509, 9.509], [9.346, 2.083, 5.977], [3.34, 6.514, 8.094], [2.411, 8.58, 6.068], [6.914, 4.845, 7.262], [7.708, 10.376, 12.708], [8.411, 7.38, 7.8], [0.724, 9.317, 9.76], [9.005, 10.495, 10.446], [1.118, 2.298, 10.23], [0.404, 7.352, 8.197], [8.251, 6.157, 5.478], [1.647, 2.975, 7.276], [6.047, 0.08, 5.911], [4.233, 8.13, 12.246], [5.942, 1.275, 8.248], [6.529, 3.221, 11.24], [10.173, 9.781, 5.653], [5.405, 0.036, 9.138], [8.738, 3.546, 5.493], [3.982, 0.486, 9.881], [0.667, 8.96, 8.218], [5.111, 2.457, 11.139], [0.795, 0.948, 11.044], [2.622, 2.77, 10.948], [3.968, 4.922, 15.235], [2.025, 4.458, 23.401], [9.022, 4.452, 23.407], [0.273, 0.316, 23.11], [0.278, 7.041, 24.502], [7.319, 8.332, 20.75], [5.39, 4.183, 21.265], [7.276, 5.567, 23.122], [0.434, 2.128, 17.507], [7.276, 0.318, 23.116], [5.528, 5.897, 24.933], [0.258, 3.038, 22.918], [3.774, 1.788, 24.502], [8.766, 6.917, 20.438], [2.023, 0.648, 24.919], [0.339, 6.377, 19.26], [5.522, 3.086, 24.887], [2.071, 1.598, 21.0], [2.033, 8.341, 24.865], [3.792, 8.29, 22.914], [0.269, 1.789, 24.501], [3.796, 9.403, 19.308], [3.783, 7.043, 24.502], [7.335, 0.377, 15.473], [9.029, 8.338, 24.879], [7.254, 4.403, 19.451], [2.029, 5.901, 24.925], [2.017, 3.088, 24.868], [5.528, 9.703, 23.398], [0.172, 8.021, 20.713], [9.025, 0.643, 24.927], [3.778, 0.318, 23.107], [5.533, 8.339, 24.877], [7.234, 2.793, 20.78], [5.474, 0.141, 19.518], [5.528, 4.452, 23.41], [5.477, 9.478, 21.286], [3.721, 2.734, 20.752], [2.034, 4.156, 21.174], [5.452, 5.48, 19.692], [5.52, 0.643, 24.925], [8.877, 1.765, 20.946], [8.686, 3.536, 13.868], [7.272, 1.789, 24.509], [2.085, 9.435, 21.311], [9.024, 9.702, 23.4], [5.443, 0.334, 17.308], [9.031, 5.896, 24.931], [3.782, 3.039, 22.921], [8.472, 5.663, 17.236], [3.78, 5.565, 23.117], [1.992, 0.006, 19.554], [6.851, 1.83, 18.895], [1.987, 6.929, 21.096], [0.183, 3.734, 18.967], [9.016, 3.086, 24.885], [7.27, 3.036, 22.924], [2.026, 9.707, 23.394], [0.669, 9.087, 19.201], [0.275, 5.564, 23.116], [3.775, 8.06, 20.841], [3.702, 1.408, 18.921], [0.162, 2.608, 20.815], [9.222, 4.269, 21.185], [0.384, 1.274, 19.249], [5.468, 1.648, 20.951], [2.076, 5.511, 19.654], [5.642, 6.966, 21.017], [0.272, 8.289, 22.916], [7.281, 7.043, 24.509], [9.157, 5.25, 19.4], [7.282, 8.287, 22.919], [3.411, 0.892, 12.527], [3.738, 1.129, 16.877], [6.774, 7.85, 16.103], [10.201, 3.665, 16.12], [3.751, 6.605, 19.379], [5.286, 5.332, 17.428], [9.237, 6.073, 14.736], [3.656, 4.336, 16.918], [5.243, 5.158, 13.739], [6.36, 4.223, 12.501], [3.807, 4.067, 19.114], [9.062, 9.276, 21.334], [6.58, 5.396, 15.023], [3.644, 4.277, 12.835], [7.215, 1.64, 17.079], [3.745, 0.204, 15.026], [2.899, 8.774, 13.022], [7.09, 9.577, 19.259], [8.797, 4.378, 15.316], [1.908, 0.546, 17.291], [6.696, 6.998, 18.676], [8.576, 10.338, 14.32], [2.355, 5.367, 17.426], [6.825, 6.425, 16.995], [9.053, 1.389, 17.229], [9.209, 8.707, 14.683], [9.364, 7.315, 13.176], [9.885, 0.894, 14.351], [7.764, 7.375, 12.556], [4.84, 2.702, 16.65]]}, "structure_after_r2SCAN": {"cell_angstrom": [10.5, 10.5, 30.0], "elements": "O O O O O O Si Si Si O O O Si O Si Si Si Si O O O O O Si O O O Si O O Si O O O Si O O O Si O O Si O O O O O Si Si O Si O O O O O Si O O Si O Si O Si Si Si O O Si O O O O Hf Hf O Hf Hf O O Hf O O O Hf O O O O O O O Hf O Hf O O O O O Hf Hf O O O Hf Hf Hf O Hf O Hf O O O Hf O Hf O O O O O Hf O O O O O Hf O O Hf O Hf O O O Hf O O Hf Hf O O Ta O O O O O Mo Ta O O O O O Ta O O O Mo O O Mo O Mo O O Ta O O O", "tags": "110011000000110100011000011101011011011011000001000010111000010101010111122221121222212121222121212221222112111121121212212111122212111111112212111111111111111111111111111111", "positions_angstrom": [[10.306, 9.01, 12.211], [4.114, 5.111, 10.307], [2.245, 6.961, 5.853], [9.739, 0.756, 5.067], [7.394, 3.229, 15.974], [6.438, 10.287, 10.329], [4.377, 3.445, 6.635], [8.325, 4.834, 6.415], [2.793, 5.748, 6.782], [3.972, 4.904, 6.002], [1.731, 2.239, 8.705], [9.006, 8.667, 5.394], [3.717, 10.088, 13.39], [5.083, 9.427, 12.666], [6.05, 4.673, 8.643], [7.685, 0.413, 11.124], [5.438, 9.182, 6.471], [8.047, 7.608, 6.192], [8.058, 1.578, 6.837], [1.734, 5.268, 10.784], [4.083, 7.736, 10.56], [2.16, 9.079, 7.604], [0.265, 2.458, 6.643], [9.608, 6.411, 8.426], [4.755, 3.789, 8.195], [6.853, 3.996, 9.853], [4.808, 6.795, 12.928], [10.472, 10.014, 10.971], [3.973, 8.956, 5.796], [10.354, 5.765, 12.357], [6.451, 1.424, 6.715], [7.641, 2.019, 11.295], [2.426, 2.754, 16.587], [10.213, 9.863, 7.274], [0.123, 5.095, 10.95], [0.04, 3.474, 10.58], [1.187, 9.284, 5.196], [5.755, 6.253, 8.96], [3.828, 1.509, 11.068], [9.506, 5.06, 7.528], [9.653, 5.904, 9.94], [3.03, 4.454, 11.274], [5.422, 9.258, 8.114], [1.712, 4.614, 7.253], [3.032, 2.526, 6.521], [6.487, 8.022, 6.065], [5.645, 2.652, 6.003], [4.246, 6.516, 9.469], [9.346, 2.083, 5.977], [3.34, 6.514, 8.094], [2.411, 8.58, 6.068], [6.914, 4.845, 7.262], [7.734, 10.309, 12.62], [8.411, 7.38, 7.8], [0.747, 9.325, 9.752], [9.033, 10.483, 10.372], [1.118, 2.323, 10.232], [0.404, 7.352, 8.197], [8.251, 6.157, 5.478], [1.647, 2.975, 7.276], [6.047, 0.08, 5.911], [4.233, 8.1, 12.171], [5.942, 1.275, 8.248], [6.533, 3.179, 11.209], [10.173, 9.781, 5.653], [5.402, 0.032, 9.13], [8.738, 3.546, 5.493], [3.966, 0.465, 9.827], [0.667, 8.96, 8.218], [5.122, 2.406, 11.067], [0.8, 0.97, 11.025], [2.645, 2.78, 10.881], [4.022, 4.733, 15.119], [1.936, 4.269, 23.167], [8.933, 4.263, 23.173], [0.184, 0.127, 22.875], [0.189, 6.852, 24.268], [7.253, 8.164, 20.526], [5.279, 4.002, 21.018], [7.187, 5.378, 22.888], [0.277, 1.966, 17.306], [7.187, 0.129, 22.882], [5.438, 5.709, 24.699], [0.168, 2.849, 22.684], [3.685, 1.599, 24.268], [8.701, 6.731, 20.247], [1.934, 0.459, 24.685], [0.261, 6.206, 19.037], [5.432, 2.897, 24.653], [1.976, 1.409, 20.772], [1.944, 8.152, 24.631], [3.703, 8.101, 22.68], [0.18, 1.601, 24.267], [3.704, 9.248, 19.062], [3.694, 6.854, 24.268], [7.229, 0.298, 15.295], [8.94, 8.15, 24.645], [7.182, 4.244, 19.243], [1.94, 5.712, 24.691], [1.927, 2.899, 24.634], [5.439, 9.514, 23.164], [0.083, 7.85, 20.489], [8.936, 0.454, 24.693], [3.688, 0.129, 22.873], [5.444, 8.151, 24.643], [7.145, 2.625, 20.57], [5.404, -0.034, 19.307], [5.438, 4.263, 23.176], [5.383, 9.291, 21.04], [3.628, 2.537, 20.566], [1.982, 3.973, 20.911], [5.414, 5.338, 19.505], [5.43, 0.454, 24.691], [8.772, 1.579, 20.705], [8.761, 3.605, 13.609], [7.183, 1.6, 24.275], [1.986, 9.247, 21.061], [8.935, 9.513, 23.166], [5.366, 0.157, 17.102], [8.942, 5.707, 24.697], [3.693, 2.85, 22.687], [8.415, 5.538, 17.066], [3.691, 5.376, 22.883], [1.876, -0.185, 19.313], [6.699, 1.72, 18.676], [1.909, 6.747, 20.867], [0.098, 3.556, 18.733], [8.926, 2.897, 24.651], [7.181, 2.847, 22.69], [1.937, 9.518, 23.16], [0.573, 8.902, 18.949], [0.185, 5.375, 22.882], [3.697, 7.898, 20.612], [3.621, 1.27, 18.712], [0.054, 2.418, 20.595], [9.146, 4.075, 20.949], [0.261, 1.084, 19.024], [5.38, 1.464, 20.758], [1.991, 5.37, 19.438], [5.562, 6.79, 20.833], [0.183, 8.1, 22.682], [7.191, 6.854, 24.275], [9.081, 5.083, 19.182], [7.193, 8.098, 22.685], [3.358, 0.874, 12.438], [3.662, 0.999, 16.725], [6.734, 7.814, 16.023], [10.144, 3.562, 15.928], [3.693, 6.426, 19.172], [5.279, 5.232, 17.258], [9.266, 6.047, 14.659], [3.603, 4.183, 16.839], [5.22, 5.134, 13.68], [6.332, 4.133, 12.482], [3.758, 3.89, 18.814], [8.987, 9.103, 21.088], [6.603, 5.435, 14.883], [3.563, 4.33, 12.735], [6.979, 1.593, 16.856], [3.66, 0.107, 14.891], [2.864, 8.728, 12.881], [7.029, 9.45, 19.052], [8.756, 4.305, 15.14], [1.797, 0.444, 17.058], [6.687, 6.884, 18.565], [8.57, 10.302, 14.251], [2.331, 5.303, 17.161], [6.783, 6.356, 16.861], [8.856, 1.374, 17.039], [9.216, 8.697, 14.668], [9.462, 7.296, 13.19], [9.83, 0.92, 14.338], [7.917, 7.264, 12.441], [4.884, 2.512, 16.48]]}, "run_times": ["melt and quench of 2 cells with the learned potential PET-MAD, 64 runs (174 atoms): 3,138 to 5,772 s each on 4 vCPUs (AMD EPYC, Intel Xeon).", "r²SCAN relaxation, 128 runs (174 atoms): 139 to 947 s each on 16 vCPUs (AMD EPYC, Intel Xeon).", "HSE06 single point, 4 runs (174 atoms): 534 to 1,585 s each on 16 vCPUs (AMD EPYC, Intel Xeon)."]}